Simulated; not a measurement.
{"formula": "Mg30NiVO32", "space_group": "P4/mmm", "property": "lattice thermal conductivity", "of": {"temperature_K": 300}, "method": {"name": "the phonons' Boltzmann equation with three-phonon, four-phonon and isotope scattering but none by spins, and wave-like tunnelling between branches, on forces from r²SCAN+U", "program": "The DFT code, phono3py 4.13 and FourPhonon 1.3, with our own scripts for the force constants", "known_error": "In our test of r²SCAN near 300 K on 44 crystals that are bonded in three dimensions, it lay typically 13% above single crystals' measured values and 50% above polycrystals', and one in ten was off by a factor of 2. None of those was a metal or a magnet, or held hydrogen."}, "notes": ["The conductivity is a mean over directions, for the perfect lattice as it is at 0 K, whether or not that survives to this temperature.", "The force constants were fitted to the forces in 22 randomly displaced supercells, with Born charges found by perturbation theory with PBEsol+U, on the crystal as relaxed in that, with a U of 6.2 eV on Ni and 2.4 eV on V.", "The forces are those of the ferromagnetic state that was calculated, at 0 K. Heat that the spins carry is left out, and so is their scattering of phonons. That scattering would lower the lattice's part, above all where the spins are disordered. In our test at 300 K, MnF₂, MnO and MnTe, and NiO and Fe₂O₃ with a U, came out at 0.7 to 1.4 times their measured conductivities, but Cr₂O₃ at 3.4 times.", "The strongest bonds set the cubic forces' share, which says little of a loosely held atom.", "The carriers' medians are weighted by the heat that each mode carries, and that of the free path needn't be the product of the other two. These medians follow whichever modes still carry the heat, so more scattering can raise them.", "Branches are counted from the lowest at each wavevector.", "The phonons' mesh has 125 wavevectors, and a listed mode's share of the heat is that of all its equivalent wavevectors together. The modes nearest Γ also stand for the longer waves that the mesh misses, so their shares, and those of the lowest frequencies, depend on the mesh.", "Tunnelling between branches is in the conductivity, and is left out of the shares of the heat and of the medians.", "This cell is nearly made up of copies of a smaller one, whose branches it folds together, so tunnelling's share isn't settled. In our test, on structures that a learned potential relaxed and with its forces, practically pure MgO, Si and AlN in cells of 16 to 64 atoms got 11 to 25% less conductivity than in their own cells, and up to 22% of it counted as tunnelling, against under 1%.", "The crystal is taken as perfectly ordered, and any mixing of its elements on one kind of site, as in a solid solution, would usually lower the conductivity, and greatly if their masses differ widely.", "An element's sites are numbered in the order in which the structure lists them.", "The heat capacity and the diffusivity too are the vibrations' alone.", "Wavevectors q are in the reciprocal axes of the conventional cell.", "The remaining notes are on the crystal's structure and ground state.", "In our tests on oxides, the gap in r²SCAN with a U missed measured ones by 0.5 eV on average, and was about as often too wide as too narrow.", "r²SCAN+U can choose the wrong magnetic order, or give one to a crystal that really has none."], "caution": "The crystal's structure or ground state is in some doubt; see the notes after the results.", "values": {"conductivity_W_per_m_K": 35, "conductivity_by_axis_W_per_m_K": {"a": 35, "b": 35, "c": 34}, "isotopically_pure_conductivity_W_per_m_K": 36, "conductivity_in_100_nm_grains_W_per_m_K": 14, "frequency_below_which_heat_is_carried_in_100_nm_grains_cm-1": {"50%": 177, "90%": 392}, "percent_of_heat_by_the_lowest_three_branches_in_100_nm_grains": 40, "lattice_thermal_diffusivity_mm2_per_s": 11, "isochoric_heat_capacity_MJ_per_m3_K": 3.29, "heat_carriers": {"median_free_path_nm": 280, "median_speed_km_per_s": 6.2, "median_lifetime_ps": 48, "percent_of_heat_capacity_that_carries_half_the_heat": 0.18}, "frequency_below_which_heat_is_carried_cm-1": {"50%": 72, "90%": 315}, "percent_of_heat_by_frequency_cm-1": {"0 to 50": 22, "50 to 100": 36, "100 to 150": 19, "150 to 200": 6, "200 to 250": 4, "250 to 300": 3, "300 to 350": 5, "350 to 400": 3, "over 400": 3}, "percent_of_heat_by_branch": {"1": 22, "2": 43, "3": 9, "4": 4, "5": 2, "6": 0, "7 to 192": 19}, "modes_that_carry_the_most_heat": [{"branch": 1, "at": "q = (1/5, 0, 0)", "equivalent_wavevectors": 4, "frequency_cm-1": 50, "speed_km_per_s": 6.2, "lifetime_ps": 230, "percent_of_heat": 11.5}, {"branch": 2, "at": "q = (1/5, 0, 0)", "equivalent_wavevectors": 4, "frequency_cm-1": 50, "speed_km_per_s": 6.2, "lifetime_ps": 210, "percent_of_heat": 10.6}, {"branch": 2, "at": "q = (1/5, 0, 1/5)", "equivalent_wavevectors": 8, "frequency_cm-1": 71, "speed_km_per_s": 6.2, "lifetime_ps": 120, "percent_of_heat": 10.3}, {"branch": 1, "at": "q = (0, 0, 1/5)", "equivalent_wavevectors": 2, "frequency_cm-1": 50, "speed_km_per_s": 6.2, "lifetime_ps": 210, "percent_of_heat": 5.2}, {"branch": 2, "at": "q = (0, 0, 1/5)", "equivalent_wavevectors": 2, "frequency_cm-1": 50, "speed_km_per_s": 6.2, "lifetime_ps": 210, "percent_of_heat": 5.2}, {"branch": 2, "at": "q = (1/5, 1/5, 0)", "equivalent_wavevectors": 4, "frequency_cm-1": 71, "speed_km_per_s": 6.3, "lifetime_ps": 120, "percent_of_heat": 5.1}, {"branch": 3, "at": "q = (1/5, 0, 1/5)", "equivalent_wavevectors": 8, "frequency_cm-1": 108, "speed_km_per_s": 9.3, "lifetime_ps": 12, "percent_of_heat": 2.3}, {"branch": 2, "at": "q = (2/5, 0, 1/5)", "equivalent_wavevectors": 8, "frequency_cm-1": 110, "speed_km_per_s": 5.9, "lifetime_ps": 35, "percent_of_heat": 2.1}], "heat_capacity_weighted_anharmonic_linewidth_percent_of_frequency": 0.73, "cubic_forces_at_classical_thermal_displacements_percent_of_harmonic": 12, "four_phonon_percent_of_heat_carrying_phonons_scattering": 3, "tunnelling_percent_of_conductivity": null}, "structure": {"cell": {"a": 8.417, "c": 8.417}, "sites": [["Mg", "1a", 0, 0, 0], ["Mg", "1c", 0.5, 0.5, 0], ["Mg", "2e", 0, 0.5, 0.5], ["Mg", "2f", 0, 0.5, 0], ["Mg", "4j", 0.2499, 0.2499, 0], ["Mg", "4k", 0.249, 0.249, 0.5], ["Mg", "8s", 0.2495, 0, 0.2505], ["Mg", "8t", 0.2494, 0.5, 0.2496], ["Ni", "1b", 0, 0, 0.5], ["V", "1d", 0.5, 0.5, 0.5], ["O", "2g", 0, 0, 0.2487], ["O", "2h", 0.5, 0.5, 0.2455], ["O", "4i", 0, 0.5, 0.2497], ["O", "4l", 0.2497, 0, 0], ["O", "4m", 0.2507, 0, 0.5], ["O", "4n", 0.2495, 0.5, 0], ["O", "4o", 0.2453, 0.5, 0.5], ["O", "8r", 0.25, 0.25, 0.2504]], "relaxed_in": "r²SCAN+U (U = 2.4 eV on Ni and 1 eV on V)", "starting_structure": "a calculated one from the Materials Project"}, "ground_state": {"method": "r²SCAN+U", "program": "dft", "energy_above_hull_meV_per_atom": 16, "magnetic_order": "ferromagnetic", "kind_of_order_is_decided_in_this_method": false}, "notes_on_the_results": {"notes": ["The conductivity would be 4% higher without four-phonon scattering, and unchanged in the relaxation-time approximation.", "Our own correction for the longest sound waves, which phono3py's mesh samples poorly, gives 20% of the conductivity.", "The grains' walls are taken to scatter every phonon. The conductivity in grains includes 3.0 W/(m K) of tunnelling, which was calculated again with the walls' scattering added to the modes' widths.", "Tunnelling isn't calculated again for the mean values without four-phonon scattering and with one isotope of each element, but is held at 3.0 W/(m K).", "By the fitted force constants, the lowest optical mode at Γ is 190 cm⁻¹, moving the atoms mostly along c, with 50% of its kinetic energy on Ni, 21% on Mg, 16% on O and 13% on V; and the lowest mode of the waves that double the cell, at Z, is 119 cm⁻¹, moving the atoms mostly perpendicular to c, with 47% of its kinetic energy on Mg (14% on Mg6 and 13% on Mg7), 33% on O and 12% on Ni. A mode can be low because its atoms are heavy, so these shares needn't show which atom is held most loosely.", "A separate calculation of its harmonic spectrum, by frozen waves, found no imaginary mode at its own wavevectors.", "The remaining notes are on the crystal's structure and ground state.", "The lowest calculated mixture of competing phases rests on the fitted energy of Ni, with which that metal's compounds are usually off by 0.1 eV for each of its atoms, and seldom by over 0.3. Alloys and other metal-rich compounds of Ni are left out in r²SCAN+U, and one of them might lower the mixture.", "The magnetic order is undecided, since the lowest states are too close to rank with confidence."]}, "run_times": {"this_property": ["Drawing of randomly displaced supercells: 7 s on 4 vCPUs (AMD EPYC).", "r²SCAN+U single point, 26 runs (spin-polarised): from 67 s (256 atoms, 4 k-points) to 13 min (320 atoms, 2×2×2 k-mesh) on 16 vCPUs, summing to 97 min.", "PBEsol+U single point, 2 runs (64 atoms, spin-polarised): 17 s (3×3×3 k-mesh) and 19 s (5×5×5 k-mesh) on 16 vCPUs.", "PBEsol+U relaxation (64 atoms, 3×3×3 k-mesh, spin-polarised, 5 steps): 13 s on 16 vCPUs (AMD EPYC).", "PBEsol+U single point with band energies, 2 runs (64 atoms, 5×5×5 k-mesh, spin-polarised): 42 s (bands at 55 k-points) and 2.1 min (bands at 52 k-points) on 16 vCPUs.", "PBEsol+U DFPT permittivity and Born charges with their ground state (64 atoms, 36 k-points, further k-points of its own for the field's response, spin-polarised): 5.3 min on 16 vCPUs (Intel Xeon).", "phono3py and FourPhonon, phonon Boltzmann transport with three-phonon scattering and randomly sampled four-phonon processes, after a fit of force constants to given forces (64 atoms, 125 three-phonon q-points): 18 min on 16 vCPUs (AMD EPYC).", "Together these used 33 vCPU-hours."]}}